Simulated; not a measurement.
{"formula": "OsCl3", "space_group": "R-3m", "property": "Mössbauer parameters", "of": {"nucleus": "189Os"}, "method": {"name": "r²SCAN+rVV10", "program": "dft", "known_error": "These runs use the DFT code's usual PAW data, as the ground state did."}, "notes": ["The parameters are for atoms at rest. Velocities are for the γ ray of 36.2 keV. The coupling is eQVzz, for the ground level's tabulated quadrupole moment Q of +860 mb (Stone, IAEA, INDC(NDS)-0833, 2021).", "The hyperfine field rests on the calculated magnetic order, leaves out its orbital and dipolar parts, which can be as large, and isn't given as a value. It has hardly been tested at this nucleus, and may be several times off.", "The isomer shift is against a source of ¹⁸⁹Ir, from the density at the nucleus by a straight line that is fitted to the measured shifts of 5 sites. So few sites, none of them in an alloy, make the known error itself unsure, and three of them are complex ions, which we calculated in salts of our own choice. We haven't compared this nucleus's calculated couplings with measured ones.", "Spin–orbit coupling is left out, which can move the gradients at and beside Os. In our tests it moved some heavy elements' by next to nothing, and Bi's in Bi₂Se₃ by over half.", "The gradients are those of the magnetic state, whose order, uneven filling of the orbitals or slight distortion can give a site a gradient or an asymmetry that the structure's symmetry forbids.", "The gradient at Os depends on how its open d shell is filled, which spin–orbit coupling, left out here, can change. In our tests on four salts of Fe with nearly degenerate d orbitals, the splittings were mostly 1.6 to 3 times too large.", "Where the asymmetry is near 1, the signs and Vzz's axis say little.", "A range runs over a site's atoms, which the magnetic state makes differ.", "The remaining notes are on the crystal's structure and ground state.", "Without a U, the gap in r²SCAN+rVV10 of a compound with moments on an open d shell can be several times too narrow.", "The magnetic orders were compared without spin–orbit coupling, which is strong on Os, and can change which is lowest.", "r²SCAN+rVV10 can choose the wrong magnetic order, or give one to a crystal that really has none."], "caution": "The crystal's structure or ground state is in some doubt; see the notes after the results.", "values": {"sites": {"Os": {"isomer_shift_mm_per_s": {"from": 0.4, "to": 0.55}, "quadrupole_coupling_mm_per_s": {"from": -15.18, "to": 16.07}, "Vzz_1e21_V_per_m2": {"from": -21.3, "to": 22.6}, "asymmetry": {"from": 0.04, "to": 0.93}, "contact_hyperfine_field_T": null}}}, "structure": {"cell": {"a": 9.992, "c": 20.4}, "sites": [["Os", "18h", 0.0838, 0.9162, 0.2724], ["Cl", "18h", 0.1067, 0.8933, 0.1631], ["Cl", "18h", 0.1063, 0.8937, 0.389], ["Cl", "18h", 0.1566, 0.8434, 0.7261]], "relaxed_in": "r²SCAN+rVV10", "starting_structure": "a guess, made by putting other elements into another crystal's structure, and relaxing or resizing it with learned potentials"}, "ground_state": {"method": "r²SCAN+rVV10", "program": "dft", "energy_above_hull_meV_per_atom": 39, "magnetic_order": "antiferromagnetic", "kind_of_order_is_decided_in_this_method": false}, "notes_on_the_results": {"notes": ["At Os the calculation gives a contact hyperfine field of size 4.2 to 22.7 T.", "By Löwdin's projections in the DFT code, Os's d orbitals hold 6.56 electrons, and dxy + dx²−y² − (dxz + dyz)/2 − dz² is +0.25, with z along the axis of Vzz. These counts move charge from anions to cations, so they compare only between sites with like neighbours, and to about 0.03 electron. A positive imbalance makes Vzz more positive, but uneven p orbitals, which aren't counted, often outweigh it.", "The remaining notes are on the crystal's structure and ground state.", "The magnetic order is undecided, since the lowest states are too close to rank with confidence.", "The gap depends on the order: in r²SCAN+rVV10 and on the same k-points, another state, with a net moment of 0.3 μB per formula unit, has a gap that is 0.08 eV narrower.", "In its magnetic order, a distortion shifts atoms by up to 0.02 Å, which is averaged out in the structure that is given.", "Spin–orbit coupling takes the ground state's largest spin moment from 0.56 to 0.31 μB."]}, "run_times": {"this_property": ["r²SCAN+rVV10 single point with electric field gradients (24 atoms, 96 k-points, spin-polarised): 4.5 min on 16 vCPUs (Intel Xeon).", "r²SCAN+rVV10 single point (24 atoms, 96 k-points, spin-polarised): 5.4 min on 16 vCPUs (Intel Xeon).", "Together these used 2.7 vCPU-hours."]}}